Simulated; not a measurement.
{"formula": "VB2", "space_group": "P6/mmm", "property": "relaxed structure and ground state", "method": {"name": "BEEF-vdW", "program": "VASP 6.6.1", "in_general": "The crystal is relaxed with density functional theory in VASP, a plane-wave PAW code, using BEEF-vdW, a nonlocal van der Waals functional that was trained on molecules, solids and surfaces, with spin. DFT starts from a learned potential's guess (PET-MAD or PET-OMat) where that lies near the starting structure, and from the starting structure too where the guess goes far. A few collinear magnetic orders are tried wherever a moment survives, and the relaxation keeps the starting symmetry unless such an order lowers it. All this is at 0 K, for perfectly ordered crystals, without zero-point energy, spin–orbit coupling or a Hubbard U. VASP gives the energies, forces and stresses, and our own optimiser moves the atoms and the cell, with the stress corrected for the finite cutoff."}, "structure": {"cell": {"a": 2.995, "c": 3.029}, "sites": [["V", "1a", 0, 0, 0], ["B", "2d", "1/3", "2/3", 0.5]], "relaxed_in": "BEEF-vdW", "starting_structure": "a measured one from the Crystallography Open Database", "before_relaxation": {"space_group": "P6/mmm", "cell": {"a": 2.998, "c": 3.056}, "sites": [["V", "1a", 0, 0, 0], ["B", "2d", "1/3", "2/3", 0.5]]}}, "values": {"volume_Å3_per_atom": 7.84, "density_g_per_cm3": 5.12, "formation_energy_eV_per_atom": -0.739, "band_gap_eV": 0.0, "magnetic_order": "none"}, "measured": ["Measured at 295 K: a = 2.998 Å and c = 3.056 Å (Terlan et al., Acta Crystallographica B, 2015; COD 2107290). The relaxed volume is 1.1% smaller."], "notes_on_the_results": {"notes": ["Relaxed VB₂: space group P6/mmm, 3 atoms in the primitive cell, 7.84 Å³ per atom, 5.12 g/cm³", "Neighbours: V has 12 B at 2.30 Å and 8 V (6 at 3.00 and 2 at 3.03 Å). B has 3 B at 1.73 Å and 6 V at 2.30 Å.", "Formation energy: −0.739 eV per atom, from bcc V (space group Im-3m) and α-rhombohedral B (space group R-3m).", "Magnetism: no moments. No lower state came from starting with parallel spins.", "Band gap (BEEF-vdW): none, so it is a metal. The density of states at the Fermi level, averaged over about 0.1 eV, is 0.43 per eV per atom."]}, "run_times": {"this_calculation": ["VASP, BEEF-vdW single point, 3 runs (3 atoms, light settings): from 14 s (11×11×11 k-mesh) to 25 s (11×11×11 k-mesh, spin-polarised) on 16 vCPUs, summing to 54 s.", "The learned potential PET-OMat, finite-difference Hessian to precondition DFT's relaxation, 2 runs (3 atoms): 9 to 12 s each on 4 vCPUs (AMD EPYC).", "VASP, BEEF-vdW relaxation, 2 runs (3 atoms, 3 steps): 39 s (10×10×10 k-mesh) and 75 s (5,400 k-points) on 16 vCPUs.", "VASP, BEEF-vdW single point with band energies (3 atoms, 13×13×13 k-mesh, bands at 340 k-points): 28 s on 16 vCPUs (AMD EPYC).", "Together these used 54 vCPU-minutes."]}}